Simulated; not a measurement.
{"formula": "CrMnRu4Ga2", "space_group": "P4/mmm", "property": "Bader charges", "method": {"name": "r²SCAN, with Bader's analysis of the density", "program": "our DFT code", "known_error": "In our tests on over 100 crystals, our DFT code's and VASP's mean charges of an element differed by 0.01 e in the median, and by about 0.3 e at most, in perchlorates, where our DFT code's match a calculation with all the electrons."}, "notes": ["A Bader charge is not an oxidation state: in a salt it's usually smaller, and in an alloy it also counts how the atoms share the space.", "Our own script averages the atoms' charges, and gives any maximum of the density on a bond between two like atoms of a non-metal or metalloid to those atoms.", "Electrons between the atoms, as in an electride, count as an atom's unless the density has a maximum there.", "The remaining notes are on the crystal's structure and ground state.", "r²SCAN can give a metal moments that are too large, or that the real one lacks, and can choose the wrong order."], "caution": "The crystal's structure or ground state is in some doubt; see the notes after the results.", "structure": {"cell": {"a": 4.224, "c": 5.948}, "sites": [["Cr", "1a", 0, 0, 0], ["Mn", "1d", 0.5, 0.5, 0.5], ["Ru", "4i", 0, 0.5, 0.2522], ["Ga", "1b", 0, 0, 0.5], ["Ga", "1c", 0.5, 0.5, 0]], "relaxed_in": "r²SCAN", "starting_structure": "a calculated one from the Open Quantum Materials Database"}, "values": {"mean_charges_e": {"Cr": 0.93, "Mn": 0.73, "Ru": -0.62, "Ga": 0.4}, "mean_basin_volumes_Å3": {"Cr": 9.5, "Mn": 9.8, "Ru": 16.2, "Ga": 11.0}}, "ground_state": {"method": "r²SCAN", "program": "our DFT code", "energy_above_hull_meV_per_atom": 0, "magnetic_order": "antiferromagnetic"}, "notes_on_the_results": {"notes": ["The remaining notes are on the crystal's structure and ground state.", "In its magnetic order, a distortion shifts atoms by up to 0.01 Å, which is averaged out in the structure that is given."]}, "run_times": {"this_property": ["Our DFT code, r²SCAN single point with Bader charges (16 atoms, 432 k-points, spin-polarised): 1.7 min on 16 vCPUs (AMD EPYC)."]}}